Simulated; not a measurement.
{"series": "On the (10-14) face of a dichloride of the CdCl₂ type, a metal atom takes 2 H in exchange for the surface's halide", "what_changes": "the compound", "about": "These values are gathered from the members' own records, and the series may have further members that aren't given here. A pair of members is compared in the methods that have both. The methods disagree on it if two put it in opposite orders, each by more than any stated margin, and it's otherwise too close to tell if one is within that margin. Signs are counted likewise. A percentage is null where the mean size is within the margin. Agreement between methods doesn't show that they're right.", "quantities": [{"quantity": "the energy to take up the last ligand from its acid, in eV", "methods_and_checks": ["A model of a step in thermal atomic layer etching. Materials and reagents are varied systematically, so this pair needn't be a known or workable etch. Each value is the energy of its equation's right side less the left, so a large positive one is a very unfavourable step. What isn't in square brackets is a gas. Each gas is the one written molecule, though some would condense or form dimers, as those of Al and Ga do strongly. Plane-wave PAW DFT, with no zero-point terms. Learned potentials proposed the structures, r²SCAN+rVV10 converged them, and any other method is a single point on those. RPBE has no dispersion term, so can put a state that dispersion binds, as it does a large adsorbed molecule, far too high. This sort missed our check against the temperatures at which chlorosilanes and TiCl₄ begin to etch fluoride powders, which tests only an order. Over 17 cases, the energy of an atom's whole removal from one flat face in r²SCAN+rVV10 put 28 of 38 like pairs (74%) in the measured order, where the mark was 75% and chance gives 50%. Those cases rest on seven slabs, and no other ligand or sort of surface was tested. With two or more ligands on the atom, one search alone can miss a far lower form. "], "members": [{"member": "CoCl₂", "note": "[Co with 1 H] + H₂ → [Co with 2 H] + HCl. With 2 H, 1 H lies under the surface, and no way there was calculated. So that state's energy isn't that of binding on top. By DFT, the surface with 2 H on its Co atom and 2 Cl fewer is metastable by about 0.2 eV. HSE06-D3(BJ), RPBE and rev-vdW-DF2 are less sure here. Its own record lists a doubt.", "r²SCAN+rVV10": 1.23, "HSE06-D3(BJ)": 1.9, "rev-vdW-DF2": 0.56, "RPBE": 0.18}, {"member": "MgCl₂", "note": "[Mg with 1 H] + H₂ → [Mg with 2 H] + HCl. With 2 H, a form with a ligand on a neighbouring atom may lie lower. With 2 H, 1 H lies under the surface, and no way there was calculated. So that state's energy isn't that of binding on top.", "r²SCAN+rVV10": 2.28, "HSE06-D3(BJ)": 2.2, "rev-vdW-DF2": 2.14, "RPBE": 1.75, "ωB97M-V": 2.25}, {"member": "MnCl₂", "note": "[Mn with 1 H] + H₂ → [Mn with 2 H] + HCl. By a learned potential, the surface with 2 H on its Mn atom and 2 Cl fewer is metastable by about 0.4 eV.", "r²SCAN+rVV10": 2.05, "HSE06-D3(BJ)": 1.99, "rev-vdW-DF2": 1.89, "RPBE": 1.5, "ωB97M-V": 2.06}, {"member": "NiCl₂", "note": "[Ni with 1 H] + H₂ → [Ni with 2 H] + HCl. The Ni ion's spin changes, on which methods differ much. By DFT, the surface with 1 H on its Ni atom and 1 Cl fewer is metastable by about 0.3 eV. HSE06-D3(BJ) and rev-vdW-DF2 are less sure here. Its own record lists a doubt.", "HSE06-D3(BJ)": 1.51, "rev-vdW-DF2": 0.45, "RPBE": 0.16}]}, {"quantity": "the energy for the atom to leave with its ligands, in eV", "methods_and_checks": ["A model of a step in thermal atomic layer etching. Materials and reagents are varied systematically, so this pair needn't be a known or workable etch. Each value is the energy of its equation's right side less the left, so a large positive one is a very unfavourable step. What isn't in square brackets is a gas. Each gas is the one written molecule, though some would condense or form dimers, as those of Al and Ga do strongly. Plane-wave PAW DFT, with no zero-point terms. Learned potentials proposed the structures, r²SCAN+rVV10 converged them, and any other method is a single point on those. RPBE has no dispersion term, so can put a state that dispersion binds, as it does a large adsorbed molecule, far too high. This sort missed our check against the temperatures at which chlorosilanes and TiCl₄ begin to etch fluoride powders, which tests only an order. Over 17 cases, the energy of an atom's whole removal from one flat face in r²SCAN+rVV10 put 28 of 38 like pairs (74%) in the measured order, where the mark was 75% and chance gives 50%. Those cases rest on seven slabs, and no other ligand or sort of surface was tested. With two or more ligands on the atom, one search alone can miss a far lower form. "], "members": [{"member": "CoCl₂", "note": "[Co with 2 H] → [vacancy] + CoH₂. With 2 H, 1 H lies under the surface, and no way there was calculated. So that state's energy isn't that of binding on top. By DFT, the surface with 2 H on its Co atom and 2 Cl fewer is metastable by about 0.2 eV. HSE06-D3(BJ), RPBE and rev-vdW-DF2 are less sure here. Its own record lists a doubt.", "r²SCAN+rVV10": 3.24, "HSE06-D3(BJ)": 2.52, "rev-vdW-DF2": 3.65, "RPBE": 2.84}, {"member": "MgCl₂", "note": "[Mg with 2 H] → [vacancy] + MgH₂. With 2 H, a form with a ligand on a neighbouring atom may lie lower. With 2 H, 1 H lies under the surface, and no way there was calculated. So that state's energy isn't that of binding on top.", "r²SCAN+rVV10": 2.72, "HSE06-D3(BJ)": 2.75, "rev-vdW-DF2": 2.44, "RPBE": 2.0, "ωB97M-V": 2.62}, {"member": "MnCl₂", "note": "[Mn with 2 H] → [vacancy] + MnH₂. By a learned potential, the surface with 2 H on its Mn atom and 2 Cl fewer is metastable by about 0.4 eV.", "r²SCAN+rVV10": 2.43, "HSE06-D3(BJ)": 2.54, "rev-vdW-DF2": 2.19, "RPBE": 1.54, "ωB97M-V": 2.5}, {"member": "NiCl₂", "note": "[Ni with 2 H] → [vacancy] + NiH₂. In r²SCAN+rVV10 another spin of NiH₂ lies within 0.3 eV, which the other methods didn't calculate and may prefer. The Ni ion's spin changes, on which methods differ much. rev-vdW-DF2 is less sure here. Its own record lists a doubt.", "r²SCAN+rVV10": 3.44, "HSE06-D3(BJ)": 2.87, "rev-vdW-DF2": 3.87, "RPBE": 2.9}], "agreement": {"margin": 0.03, "all methods but RPBE": {"on_each_member's_sign": {"agree": 4, "disagree": 0}, "on_each_pair's_order": {"agree": 4, "disagree": 1, "too_close_to_tell": 1}}, "all methods": {"on_each_member's_sign": {"agree": 4, "disagree": 0}, "on_each_pair's_order": {"agree": 4, "disagree": 1, "too_close_to_tell": 1}}, "HSE06-D3(BJ) against r²SCAN+rVV10": {"on_each_member's_sign": {"agree": 4, "disagree": 0}, "on_each_pair's_order": {"agree": 4, "disagree": 1, "too_close_to_tell": 1}, "mean_difference": -0.288, "mean_absolute_difference_as_percent_of_the_mean_size": 12.1, "mean_absolute_difference_in_changes_between_members_as_percent_of_their_mean_size": 87.0}, "rev-vdW-DF2 against r²SCAN+rVV10": {"on_each_member's_sign": {"agree": 4, "disagree": 0}, "on_each_pair's_order": {"agree": 6, "disagree": 0}, "mean_difference": 0.08, "mean_absolute_difference_as_percent_of_the_mean_size": 11.5, "mean_absolute_difference_in_changes_between_members_as_percent_of_their_mean_size": 78.3}, "ωB97M-V against r²SCAN+rVV10": {"on_each_member's_sign": {"agree": 2, "disagree": 0}, "on_each_pair's_order": {"agree": 1, "disagree": 0}, "mean_difference": -0.015, "mean_absolute_difference_as_percent_of_the_mean_size": 3.3, "mean_absolute_difference_in_changes_between_members_as_percent_of_their_mean_size": 58.6}, "RPBE against r²SCAN+rVV10": {"on_each_member's_sign": {"agree": 4, "disagree": 0}, "on_each_pair's_order": {"agree": 6, "disagree": 0}, "mean_difference": -0.638, "mean_absolute_difference_as_percent_of_the_mean_size": 21.6, "mean_absolute_difference_in_changes_between_members_as_percent_of_their_mean_size": 46.5}}}, {"quantity": "the energy of the whole removal from this site, in eV", "methods_and_checks": ["A model of a step in thermal atomic layer etching. Materials and reagents are varied systematically, so this pair needn't be a known or workable etch. Each value is the energy of its equation's right side less the left, so a large positive one is a very unfavourable step. What isn't in square brackets is a gas. Each gas is the one written molecule, though some would condense or form dimers, as those of Al and Ga do strongly. Plane-wave PAW DFT, with no zero-point terms. Learned potentials proposed the structures, r²SCAN+rVV10 converged them, and any other method is a single point on those. RPBE has no dispersion term, so can put a state that dispersion binds, as it does a large adsorbed molecule, far too high. This sort missed our check against the temperatures at which chlorosilanes and TiCl₄ begin to etch fluoride powders, which tests only an order. Over 17 cases, the energy of an atom's whole removal from one flat face in r²SCAN+rVV10 put 28 of 38 like pairs (74%) in the measured order, where the mark was 75% and chance gives 50%. Those cases rest on seven slabs, and no other ligand or sort of surface was tested. With two or more ligands on the atom, one search alone can miss a far lower form. "], "members": [{"member": "CoCl₂", "note": "[surface] + 2 H₂ → [vacancy] + CoH₂ + 2 HCl. HSE06-D3(BJ), RPBE and rev-vdW-DF2 are less sure here. Its own record lists a doubt.", "r²SCAN+rVV10": 6.22, "HSE06-D3(BJ)": 6.17, "rev-vdW-DF2": 5.38, "RPBE": 3.94, "ωB97M-V": 6.28}, {"member": "MgCl₂", "note": "[surface] + 2 H₂ → [vacancy] + MgH₂ + 2 HCl.", "r²SCAN+rVV10": 7.29, "HSE06-D3(BJ)": 7.16, "rev-vdW-DF2": 6.71, "RPBE": 5.57, "ωB97M-V": 7.08}, {"member": "MnCl₂", "note": "[surface] + 2 H₂ → [vacancy] + MnH₂ + 2 HCl.", "r²SCAN+rVV10": 6.53, "HSE06-D3(BJ)": 6.48, "rev-vdW-DF2": 5.99, "RPBE": 4.58, "ωB97M-V": 6.53}, {"member": "NiCl₂", "note": "[surface] + 2 H₂ → [vacancy] + NiH₂ + 2 HCl. In r²SCAN+rVV10 another spin of NiH₂ lies within 0.3 eV, which the other methods didn't calculate and may prefer. rev-vdW-DF2 is less sure here. Its own record lists a doubt.", "r²SCAN+rVV10": 6.51, "HSE06-D3(BJ)": 6.17, "rev-vdW-DF2": 5.79, "RPBE": 4.23, "ωB97M-V": 6.29}], "agreement": {"margin": 0.03, "all methods but RPBE": {"on_each_member's_sign": {"agree": 4, "disagree": 0}, "on_each_pair's_order": {"agree": 4, "disagree": 0, "too_close_to_tell": 2}}, "all methods": {"on_each_member's_sign": {"agree": 4, "disagree": 0}, "on_each_pair's_order": {"agree": 4, "disagree": 0, "too_close_to_tell": 2}}, "HSE06-D3(BJ) against r²SCAN+rVV10": {"on_each_member's_sign": {"agree": 4, "disagree": 0}, "on_each_pair's_order": {"agree": 4, "disagree": 0, "too_close_to_tell": 2}, "mean_difference": -0.142, "mean_absolute_difference_as_percent_of_the_mean_size": 2.1, "mean_absolute_difference_in_changes_between_members_as_percent_of_their_mean_size": 29.4}, "rev-vdW-DF2 against r²SCAN+rVV10": {"on_each_member's_sign": {"agree": 4, "disagree": 0}, "on_each_pair's_order": {"agree": 5, "disagree": 0, "too_close_to_tell": 1}, "mean_difference": -0.67, "mean_absolute_difference_as_percent_of_the_mean_size": 10.1, "mean_absolute_difference_in_changes_between_members_as_percent_of_their_mean_size": 32.2}, "ωB97M-V against r²SCAN+rVV10": {"on_each_member's_sign": {"agree": 4, "disagree": 0}, "on_each_pair's_order": {"agree": 4, "disagree": 0, "too_close_to_tell": 2}, "mean_difference": -0.0925, "mean_absolute_difference_as_percent_of_the_mean_size": 1.8, "mean_absolute_difference_in_changes_between_members_as_percent_of_their_mean_size": 32.5}, "RPBE against r²SCAN+rVV10": {"on_each_member's_sign": {"agree": 4, "disagree": 0}, "on_each_pair's_order": {"agree": 5, "disagree": 0, "too_close_to_tell": 1}, "mean_difference": -2.06, "mean_absolute_difference_as_percent_of_the_mean_size": 31.0, "mean_absolute_difference_in_changes_between_members_as_percent_of_their_mean_size": 62.2}}}, {"quantity": "the energy of the whole removal from the bulk crystal, in eV", "methods_and_checks": ["A model of a step in thermal atomic layer etching. Materials and reagents are varied systematically, so this pair needn't be a known or workable etch. Each value is the energy of its equation's right side less the left, so a large positive one is a very unfavourable step. What isn't in square brackets is a gas. Each gas is the one written molecule, though some would condense or form dimers, as those of Al and Ga do strongly. Plane-wave PAW DFT, with no zero-point terms. Learned potentials proposed the structures, r²SCAN+rVV10 converged them, and any other method is a single point on those. RPBE has no dispersion term, so can put a state that dispersion binds, as it does a large adsorbed molecule, far too high. This sort missed our check against the temperatures at which chlorosilanes and TiCl₄ begin to etch fluoride powders, which tests only an order. Over 17 cases, the energy of an atom's whole removal from one flat face in r²SCAN+rVV10 put 28 of 38 like pairs (74%) in the measured order, where the mark was 75% and chance gives 50%. Those cases rest on seven slabs, and no other ligand or sort of surface was tested. With two or more ligands on the atom, one search alone can miss a far lower form. "], "members": [{"member": "CoCl₂", "note": "[Co's share of the crystal] + 2 H₂ → CoH₂ + 2 HCl. Its own record lists a doubt.", "r²SCAN+rVV10": 5.67, "HSE06-D3(BJ)": 5.49, "rev-vdW-DF2": 5.15, "RPBE": 3.83, "ωB97M-V": 5.55}, {"member": "MgCl₂", "note": "[Mg's share of the crystal] + 2 H₂ → MgH₂ + 2 HCl.", "r²SCAN+rVV10": 6.61, "HSE06-D3(BJ)": 6.47, "rev-vdW-DF2": 6.05, "RPBE": 5.11, "ωB97M-V": 6.39}, {"member": "MnCl₂", "note": "[Mn's share of the crystal] + 2 H₂ → MnH₂ + 2 HCl.", "r²SCAN+rVV10": 6.01, "HSE06-D3(BJ)": 5.88, "rev-vdW-DF2": 5.57, "RPBE": 4.37, "ωB97M-V": 5.91}, {"member": "NiCl₂", "note": "[Ni's share of the crystal] + 2 H₂ → NiH₂ + 2 HCl. In r²SCAN+rVV10 another spin of NiH₂ lies within 0.3 eV, which the other methods didn't calculate and may prefer. Its own record lists a doubt.", "r²SCAN+rVV10": 5.7, "HSE06-D3(BJ)": 5.43, "rev-vdW-DF2": 5.07, "RPBE": 3.73, "ωB97M-V": 5.45}], "agreement": {"margin": 0.03, "all methods but RPBE": {"on_each_member's_sign": {"agree": 4, "disagree": 0}, "on_each_pair's_order": {"agree": 5, "disagree": 0, "too_close_to_tell": 1}}, "all methods": {"on_each_member's_sign": {"agree": 4, "disagree": 0}, "on_each_pair's_order": {"agree": 5, "disagree": 0, "too_close_to_tell": 1}}, "HSE06-D3(BJ) against r²SCAN+rVV10": {"on_each_member's_sign": {"agree": 4, "disagree": 0}, "on_each_pair's_order": {"agree": 5, "disagree": 0, "too_close_to_tell": 1}, "mean_difference": -0.18, "mean_absolute_difference_as_percent_of_the_mean_size": 3.0, "mean_absolute_difference_in_changes_between_members_as_percent_of_their_mean_size": 14.7}, "rev-vdW-DF2 against r²SCAN+rVV10": {"on_each_member's_sign": {"agree": 4, "disagree": 0}, "on_each_pair's_order": {"agree": 5, "disagree": 0, "too_close_to_tell": 1}, "mean_difference": -0.537, "mean_absolute_difference_as_percent_of_the_mean_size": 9.0, "mean_absolute_difference_in_changes_between_members_as_percent_of_their_mean_size": 19.5}, "ωB97M-V against r²SCAN+rVV10": {"on_each_member's_sign": {"agree": 4, "disagree": 0}, "on_each_pair's_order": {"agree": 5, "disagree": 0, "too_close_to_tell": 1}, "mean_difference": -0.173, "mean_absolute_difference_as_percent_of_the_mean_size": 2.9, "mean_absolute_difference_in_changes_between_members_as_percent_of_their_mean_size": 17.6}, "RPBE against r²SCAN+rVV10": {"on_each_member's_sign": {"agree": 4, "disagree": 0}, "on_each_pair's_order": {"agree": 5, "disagree": 0, "too_close_to_tell": 1}, "mean_difference": -1.74, "mean_absolute_difference_as_percent_of_the_mean_size": 29.0, "mean_absolute_difference_in_changes_between_members_as_percent_of_their_mean_size": 51.4}}}]}